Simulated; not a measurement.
{"formula": "Ca4MgNb3N8", "space_group": "R-3m", "property": "relaxed structure and formation energy", "method": {"name": "r²SCAN", "program": "dft", "known_error": "On compounds other than oxides and halides in our tests, it missed measured formation enthalpies by 0.06 eV per atom and volumes by 1.6% on average. Its competing phases and elements may have used any of our builds. Put on one zero, their energies agreed within 0.13 meV per atom in nine of ten, but about one magnetic run in fifty ended in another state."}, "notes": ["A learned potential took the relaxation's first steps, and DFT finished it. No distortion of lower symmetry was looked for, except any that an order of spins or orbitals brings, so the crystal may be unstable against one.", "The hull is built from a list of measured and predicted phases of these elements, in the same method. Most of those were relaxed by a learned potential and then loosely by DFT, which in a few left the potential's cell as it was.", "In our tests the cohesive energies of 22 transition metals missed by 0.4 eV per atom on average, and a compound carries its elements' errors in proportion.", "The states at the Fermi level are averaged over about 0.1 eV.", "A label such as Ca1 counts that element's sites, in the structure's order.", "The formation energy is relative to fcc Ca, hcp Mg, bcc Nb and N₂ molecules.", "Our list of phases has no other structure of this formula, so none was compared."], "structure": {"cell": {"a": 6.39, "c": 16.496}, "sites": [["Ca", "3a", 0, 0, 0], ["Ca", "9e", 0.5, 0, 0], ["Mg", "3b", 0, 0, 0.5], ["Nb", "9d", 0.5, 0, 0.5], ["N", "6c", 0, 0, 0.2383], ["N", "18h", 0.1592, 0.8408, 0.0969]], "relaxed_in": "r²SCAN", "before_relaxation": {"source": "a calculated one from the Alexandria database", "space_group": "R-3m", "cell": {"a": 6.441, "c": 16.6}, "sites": [["Ca", "3a", 0, 0, 0], ["Ca", "9e", 0.5, 0, 0], ["Mg", "3b", 0, 0, 0.5], ["Nb", "9d", 0.5, 0, 0.5], ["N", "6c", 0, 0, 0.239], ["N", "18h", 0.1596, 0.8404, 0.0963]]}}, "values": {"formation_energy_eV_per_atom": -1.339, "energy_above_hull_meV_per_atom": 49, "cohesive_energy_eV_per_atom": 5.57, "band_gap_eV": 0.0, "states_at_fermi_level_per_eV_per_atom": 0.15, "unenhanced_sommerfeld_coefficient_mJ_per_K2_per_mol_of_atoms": 0.35, "density_g_per_cm3": 4.91, "volume_Å3_per_atom": 12.15, "magnetic_order": "none", "dimensions_of_bonding": 3, "is_polar": false, "nearest_neighbours_Å": {"Nb–N": 2.14, "Mg–N": 2.24, "Ca–N": 2.38}, "neighbours": {"Ca1": "6 N at 2.38 Å [CaN₆ octahedron, angles 80 to 100°]", "Ca2": "6 N (2 at 2.42 and 4 at 2.47 Å) [CaN₆ octahedron, angles 82 to 98°]", "Mg": "6 N at 2.24 Å [MgN₆ octahedron, angles 84 to 96°]", "Nb": "6 N (4 at 2.14 and 2 at 2.19 Å), 2 Mg at 3.20 Å and 4 Nb at 3.20 Å [NbN₆ octahedron, angles 85 to 95°]", "N1": "3 Nb at 2.19 Å and 3 Ca at 2.42 Å", "N2": "2 Nb at 2.14 Å, 1 Mg at 2.24 Å and 3 Ca (1 at 2.38 and 2 at 2.47 Å)"}, "shortest_distances_of_other_pairs_Å": {"Ca–Ca": 3.2, "Ca–Mg": 3.31, "Ca–Nb": 3.31}, "lowest_mixture_of_other_formulas": [{"formula": "Ca2NbN3", "space_group": "Cmc2_1", "share_of_atoms": 0.75, "formation_energy_eV_per_atom": -1.413, "structure_is_from": "our own calculations"}, {"formula": "MgNb2N3", "space_group": "P6_3/mcm", "share_of_atoms": 0.125, "formation_energy_eV_per_atom": -1.381, "structure_is_from": "our own calculations"}, {"formula": "Mg2NbN3", "space_group": "C2/c", "share_of_atoms": 0.125, "formation_energy_eV_per_atom": -1.241, "structure_is_from": "the Materials Project"}], "energy_above_that_mixture_meV_per_atom": 49}, "notes_on_the_results": {"notes": ["Through its 6 N, Ca1 shares edges with 6 Ca and 6 Nb, and corners with 6 Mg. Through its 6 N, Ca2 shares edges with 6 Ca, 2 Mg and 4 Nb, and corners with 6 Nb. Through its 6 N, Mg shares edges with 6 Ca and 6 Nb, and corners with 6 Ca. Through its 6 N, Nb shares edges with 6 Ca, 2 Mg and 4 Nb, and corners with 6 Ca.", "No lower state came from starting with parallel spins.", "Its Fermi level lies about 0.9 eV above a gap of about 0.3 eV, with 1 electron between them for every 16 atoms."]}, "run_times": {"relaxation_and_ground_state": ["The learned potential PET-MAD, first guess at the structure, which DFT may not use (16 atoms): 13 s on 4 vCPUs (AMD EPYC).", "r²SCAN single point, 2 runs (16 atoms): 9 s (6×6×6 k-mesh, light settings) and 15 s (4×4×4 k-mesh, spin-polarised) on 4 vCPUs (AMD EPYC).", "r²SCAN single point, 3 runs (16 atoms): from 8 s (6×6×6 k-mesh, spin-polarised, light settings) to 15 s (11×11×11 k-mesh) on 16 vCPUs (AMD EPYC), summing to 31 s.", "r²SCAN relaxation (16 atoms, 6×6×6 k-mesh, 5 steps): 9 s on 16 vCPUs (AMD EPYC).", "r²SCAN single point with band energies (16 atoms, 6×6×6 k-mesh, bands at 162 k-points): 13 s on 16 vCPUs (AMD EPYC).", "Together these used 17 vCPU-minutes."]}}